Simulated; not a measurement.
{"formula": "Y2(CN2)3", "space_group": "R-3c", "property": "point defect", "of": {"defect": "Mg on Y's site"}, "method": {"name": "r²SCAN supercell at one k-point, searched from several starting structures in PBEsol, corrected for its size, and set against HSE06's band edges", "program": "VASP 6.6.1, with our DFT code for the band edges and the permittivity, and pydefect 0.10.1 for the correction", "known_error": "Twenty-four acceptors' levels were 0.26 eV from measured ones on average, and mostly too deep, and localised holes were up to 0.8 eV too deep; formation energies were 0.5 eV off for Schottky and Frenkel pairs, nearly all in halides, and a like calculation of neutral oxygen vacancies was 0.8 eV off."}, "notes": ["Charges from +3 to −1 were calculated, in a supercell of 66 atoms whose images lie 10.6 Å apart. There, at one mean-value k-point, away from Γ, VASP relaxed 13 defect structures with PBEsol, and then, with r²SCAN, the best at each charge that the defect held. A relaxation stops, often at its first step in the second functional, once it is predicted to gain under 4 meV more in the first or 8 meV in the second, and that gain is counted. One that runs out of steps may have up to 50 meV left. The size correction (after Kumagai and Oba) uses a static permittivity of 6.0 to 12.7 by axis.", "The remaining notes are on the crystal's structure and ground state.", "The gap in r²SCAN is typically 20 to 30% too narrow, by our tests."], "caution": "Some of these results are doubtful; see the notes after them.", "structure": {"cell": {"a": 6.451, "c": 29.738}, "sites": [["Y", "12c", 0, 0, 0.1635], ["C", "18e", 0.2926, 0, 0.25], ["N", "36f", 0.0065, 0.4143, 0.9553]], "relaxed_in": "r²SCAN", "starting_structure": "a calculated one from the Materials Project"}, "values": {"host_band_gap_eV": 5.22, "stable_charges": [0, -1], "further_charges_may_be_stable": true, "transition_levels": [{"charges": "0/-1", "above_valence_band_eV": 1.26, "below_conduction_band_eV": 3.96, "kind": "hole localised at the defect"}], "formation_energy_with_fermi_level_at_valence_band_top_eV": {"0": 2.8, "-1": 4.06}, "formation_energy_with_fermi_level_in_mid_gap_eV": 1.45, "growth_for_these_energies": {"chemical_potentials_from_elements_at_0_K_eV": {"Mg": -1.83, "Y": -3.33}, "in_equilibrium_with": ["elemental C", "solid YN from the Materials Project", "solid MgCN₂ from the Materials Project"]}, "unpaired_electrons": {"0": 1, "-1": 0}, "capture_of_a_carrier": {"charge_before": 0, "captures": "electron", "zero_phonon_line_eV": 3.96, "relaxation_energy_eV": 0.85, "mean_phonon_energy_meV": 64, "huang_rhys_factor": 13.2, "classical_barrier_to_nonradiative_capture_eV": 2.86, "emission_peak_if_radiative_eV": 3.11, "emission_width_at_300_K_eV": 0.6}}, "ground_state": {"method": "r²SCAN", "program": "our DFT code", "energy_above_hull_meV_per_atom": 7, "magnetic_order": "none"}, "notes_on_the_results": {"notes": ["Aligned by the mean electrostatic potential, HSE06's valence-band top lies 0.50 eV below r²SCAN's, and its conduction-band bottom 0.30 eV above r²SCAN's, whose gap is 4.42 eV with the supercell's settings. Unless it is said below, a deep level stays put while those edges move, so its depth changes by that edge's shift.", "At the level (0/−1) the hole is localised on and around one N (one with 1 C, 1 Mg and 1 Y neighbours). Its energy is taken from the orbital that it empties, in the distorted cell with that orbital filled, since r²SCAN would spread it out, and moves with the valence-band top from r²SCAN to HSE06. It isn't known whether the defect can turn positive, since no starting structure put a second hole into the first one's distortion.", "At a charge of −1, it has 6 N at 2.22 to 2.30 Å, where Y had 6 N at 2.34 to 2.39 Å. At a charge of 0 the defect has the localised hole. 43% of its orbital is on one N, with 39% on another N nearby. The first N's bond to C, of 1.22 Å, hardly changes, its bond to Mg, of 2.22 Å, lengthens by 0.08 Å, and its bond to Y, of 2.37 Å, lengthens by 0.16 Å.", "By these energies the crystal can't form from N₂ at 1000 K and 1 bar (−1.03 eV for N), so the growth that needs the least of that gas is taken, whether or not it is the best.", "At a charge of 0 the defect can capture an electron from the conduction-band bottom, which frees 3.96 eV. The atoms then move, by 2.7 amu^½ Å in mass-weighted distance, and give 0.85 eV to phonons, so the emission peaks at 3.11 eV. Of that relaxation, 0.33 eV is the correction for the cell's size, mostly for the ions' polarisation beyond it. The motion and its forces are only those within the cell. By the forces that set off that motion, the phonons' mean energy is 64 meV, and so the Huang–Rhys factor is 13. That makes the band 0.55 eV wide at half its height in the cold, and 0.60 eV at 300 K. The two states' parabolas cross 2.9 eV up, which is the classical barrier to capture without light. Any error in HSE06's gap passes into these energies. Stiff modes rule the phonons' mean energy, so the Huang–Rhys factor is a lower bound. In our tests in GaN, this method's emission peaks were 0.15 to 0.9 eV too low.", "These further numbers aren't settled. A state at a charge of +1 isn't counted, since this method can't put a further, loosely held hole on the same footing as the trapped first one. If it is counted, then by r²SCAN's own states, at +2, +1, 0 and −1, without the trapped one, (+1/0) lies 0.48 eV above the valence-band top.", "By this method a hole also traps itself in the perfect crystal, by 0.54 eV, so no more than the rest of its depth binds it to the defect.", "With the Fermi level less than 1.16 eV below the conduction-band bottom its energy is below zero, so it would form until it had pushed the Fermi level back.", "Only the nearest neighbours are listed, so longer bonds may be left out. HSE06 often makes so wide a gap too narrow, by a few tenths of an eV or, in the widest, by over 2 eV, so levels may lie further from one edge or both than is given, and one just inside the true gap may be missed. The edges' error also passes into the formation energies of charged states, and of those with a shallow or localised carrier.", "The remaining notes are on the crystal's structure and ground state.", "The crystal lies 7 meV per atom above another structure of this formula, one built by analogy with a form of Tm₂C₃N₆, in space group C2/m."]}, "run_times": {"this_property": ["Our DFT code, r²SCAN single point (22 atoms, 36 k-points): 7 s on 4 vCPUs (AMD EPYC).", "Our DFT code, HSE06 single point with band energies (22 atoms, 25 k-points, bands at 4 k-points): 77 s on 16 vCPUs (AMD EPYC).", "Our DFT code, r²SCAN single point with band energies (22 atoms, 64 k-points, bands at 4 k-points): 10 s on 4 vCPUs (AMD EPYC).", "Our DFT code, r²SCAN DFPT Γ-point phonons, permittivity and Born charges with their ground state (22 atoms, 36 k-points, further k-points of its own for the field's response): 47 s on 16 vCPUs (Intel Xeon).", "pydefect, finite-size charge corrections, 20 runs: 2 to 6 s each on 4 vCPUs (Intel Xeon), summing to 57 s.", "Its runs, timed or not, include those on the perfect crystal, and any on an element, but not those behind its hull of competing phases."]}}